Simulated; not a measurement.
{"formula": "CsMoF6", "space_group": "Immm", "property": "band gap", "method": {"name": "HSE06, without phonons or spin–orbit coupling", "program": "dft", "known_error": "In our one test on a magnet of a 4d or 5d metal HSE06's gap was about 2 eV wider than the measured one, and in 44 magnetic insulators of 3d metals it missed by 0.7 eV on average."}, "notes": ["An atomic sphere holds only a third to three quarters of a 4d or 5d ion's spin.", "Coordinates of k are in the reciprocal axes of the conventional cell.", "The remaining notes are on the crystal's structure and ground state.", "The gap in r²SCAN+U may be too narrow, but a U on Mo or W can also open a gap in a crystal that is really a metal.", "r²SCAN+U can choose the wrong magnetic order, or give one to a crystal that really has none.", "A U can give moments to a compound with one d electron that really has none, as it does the metal SrVO₃, and VO₂, whose ions really pair.", "With a U, an order of the d orbitals can distort a crystal far more than it really does."], "caution": "The crystal's structure or ground state is in some doubt; see the notes after the results.", "structure": {"cell": {"a": 6.839, "b": 7.059, "c": 9.77}, "sites": [["Cs", "2a", 0, 0, 0], ["Mo", "2c", 0.5, 0.5, 0], ["F", "4i", 0, 0, 0.3046], ["F", "8n", 0.3103, 0.307, 0]], "relaxed_in": "r²SCAN+U (U = 2.7 eV on Mo)", "starting_structure": "a guess, made by putting other elements into another crystal's structure, and relaxing or resizing it with learned potentials"}, "values": {"band_gap_eV": 2.25, "gap_type": "direct", "valence_top_at": "zone-boundary point k = (0, 0, 1)", "conduction_bottom_at": "zone-boundary point k = (0, 0, 1)", "least_direct_gap_eV": 2.25, "sizes_of_the_largest_moments_within_atomic_spheres_μB": {"Mo": 0.53}}, "ground_state": {"method": "r²SCAN+U", "program": "dft", "energy_above_hull_meV_per_atom": 39, "band_gap_eV": 1.71, "magnetic_order": "ferromagnetic", "kind_of_order_is_decided_in_this_method": false}, "notes_on_the_results": {"notes": ["Both edges belong to the majority spin.", "The conduction bands are as low at Γ, to within 0.01 eV.", "The remaining notes are on the crystal's structure and ground state.", "The crystal's relaxation began in space group Fm-3m with 8 atoms in the primitive cell, and didn't keep that symmetry.", "The crystal lies 39 meV per atom above another structure of this formula, one from OQMD in space group R-3.", "The magnetic order is undecided, since the lowest states are too close to rank with confidence."]}, "run_times": {"this_property": ["HSE06 single point with band energies (8 atoms, 3×3×3 k-mesh, bands at 6 k-points, spin-polarised): 23 s on 16 vCPUs (Intel Xeon)."]}}